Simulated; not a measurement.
{"material": "amorphous In₈₀W₂₀ oxide", "family": "amorphous oxide semiconductors", "design": {"base": "In", "second": "W", "second_percent": 20, "third": null, "third_percent": 0, "fourth": null, "fourth_percent": 0}, "nominal_atomic_percent": {"In": 28.57, "O": 64.29, "W": 7.14}, "method": "One cell of this glass, which learned potentials quenched from the melt and DFT then relaxed. One cell's values scatter about the glass's. Springs kept the hot anions from pairing. So fast a quench leaves more disorder than a real glass has, and the composition may really crystallise or unmix. VASP then calculated the cells in r²SCAN+rVV10 at one k-point, without spin. A cell counts as relaxed if no force is over 0.15 eV/Å. A learned potential proposes how the ions follow a strain or a field, and directions in which it slides are pinned. That can leave one cell's modulus a fifth too high. The moduli are Voigt's averages, an upper bound. Neighbours are counted within 1.32 times the cation's usual distance to its three nearest anions, and their means are over the cations. The mean bond length averages each kind of bond's median. The formation energy is from the elements' crystals and molecules, whose runs had their own cutoff and k-meshes, with no correction. The electrons' responses are plain r²SCAN's. The spectrum is of independent electrons on a finer mesh, with the empty bands raised by HSE06's shift. Tauc's line is fitted where α is 30,000 to 200,000 per cm, and no gap is given where it ends well below the cells' lowest transitions. The index is at 633 nm, from ε∞ in a finite field, with that spectrum's dispersion.", "check_against_measurements": {"summary": "Against measurements on dense films and bulk glasses of oxides and oxynitrides, this method's mean error, and its root-mean-square error in a change, were: density 1% low and 5% (45 cases); Young's modulus 18% low and 21% (29 cases); index 1% high and 3% (34 cases); dielectric constant κ 3% low and 37% (76 cases); Tauc gap 13% low and 23% (31 cases, and 1 with no value). Over amorphous materials of all sorts, they were 1% high and 2% for 50 bond lengths, and 1% high and 13% for 53 coordination numbers. No formation energy or thermal conductivity was compared.", "properties": {"density": {"bar": "met", "least_change_taken_as_resolved": "12%"}, "Young's modulus": {"bar": "missed, with an error in a change of 21% (23% among films), against a bar of 11% and 64% for predicting no change", "least_change_taken_as_resolved": "26%"}, "refractive index": {"bar": "missed, with an error in a change of 4.1% among films, against a bar of 3.5% and 19% for predicting no change", "least_change_taken_as_resolved": "7%"}, "dielectric constant κ": {"bar": "missed, with an error in a change of 37% (45% among films), against a bar of 15% and 90% for predicting no change", "least_change_taken_as_resolved": "57%"}, "mean bond length": {"bar": "missed, with an error in a change of 2.7% among films, against a bar of 2% and 22% for predicting no change", "least_change_taken_as_resolved": "4%"}, "mean coordination number": {"bar": "missed, with an error in a change of 13% (15% among films), against a bar of 10% and 69% for predicting no change", "least_change_taken_as_resolved": "17%"}}}, "atoms_in_the_cell": {"In": 28, "O": 63, "W": 7}, "density_g_per_cm3": 6.783, "youngs_modulus_gpa": 82.004, "mean_coordination": 5.571, "mean_bond_length_angstrom": 2.099, "formation_energy_ev_per_atom": -1.916, "bulk_modulus_gpa": 83.591, "shear_modulus_gpa": 30.679, "failures": [], "structure_from_the_learned_potential": {"cubic_cell_side_angstrom": 11.086, "positions_angstrom": {"In": [[3.715, 3.861, 8.159], [1.186, 0.613, 0.207], [9.668, 5.899, 1.46], [5.811, 2.837, 6.019], [0.735, 5.754, 6.754], [8.888, 3.543, 6.202], [0.254, 7.581, 4.22], [4.5, 10.215, 10.911], [7.151, 6.005, 4.02], [5.0, 7.659, 2.405], [6.867, 2.308, 8.956], [4.204, 6.525, 10.545], [10.915, 1.354, 3.661], [0.467, 9.843, 6.588], [5.461, 10.633, 4.247], [9.924, 2.529, 0.586], [9.754, 0.099, 8.958], [2.319, 10.084, 3.202], [1.588, 4.439, 10.809], [6.398, 6.327, 7.57], [4.563, 2.42, 0.351], [8.245, 0.466, 5.598], [3.757, 5.702, 5.463], [7.699, 0.09, 0.516], [7.466, 2.746, 3.175], [6.809, 5.123, 0.415], [8.656, 8.355, 6.289], [0.774, 4.547, 3.247]], "O": [[9.188, 9.196, 9.806], [9.23, 2.17, 4.704], [4.154, 9.235, 3.449], [2.173, 2.421, 7.988], [3.195, 0.759, 11.058], [5.227, 4.788, 6.88], [0.338, 4.937, 9.042], [1.589, 8.095, 2.337], [5.047, 6.323, 4.047], [9.306, 8.295, 4.16], [10.652, 7.576, 0.436], [1.671, 5.942, 4.719], [0.626, 0.902, 5.666], [7.652, 6.596, 5.961], [7.351, 8.212, 8.156], [2.122, 6.752, 10.449], [5.75, 0.703, 0.107], [3.559, 4.401, 10.153], [3.006, 3.199, 1.62], [10.845, 7.698, 6.42], [6.759, 10.455, 2.56], [8.06, 6.885, 0.293], [2.267, 8.94, 7.367], [4.549, 9.587, 8.899], [3.932, 8.384, 0.615], [7.855, 4.869, 2.25], [9.328, 4.432, 10.793], [6.65, 9.22, 10.784], [0.783, 5.464, 1.322], [7.918, 0.695, 9.576], [10.189, 0.526, 10.993], [5.083, 5.93, 1.221], [2.686, 5.476, 7.266], [9.18, 6.653, 9.138], [7.261, 9.729, 5.108], [10.183, 2.41, 8.045], [9.423, 10.256, 6.913], [0.537, 3.53, 6.122], [1.134, 9.386, 4.7], [4.71, 7.588, 6.786], [9.833, 5.134, 7.032], [0.574, 0.198, 8.146], [10.268, 5.937, 3.467], [10.563, 3.066, 2.486], [0.722, 2.617, 10.782], [1.026, 0.286, 2.312], [7.63, 1.998, 6.957], [6.096, 6.486, 9.646], [5.329, 2.802, 2.469], [6.429, 1.363, 4.614], [4.396, 10.472, 6.136], [8.165, 1.882, 1.467], [7.943, 4.222, 8.439], [5.046, 2.283, 7.914], [3.675, 0.815, 3.55], [7.251, 4.043, 4.874], [8.92, 9.511, 1.453], [1.41, 9.512, 10.934], [9.31, 10.883, 3.743], [6.163, 3.438, 10.564], [7.087, 7.843, 2.919], [4.139, 3.537, 4.794], [1.843, 2.843, 3.83]], "W": [[1.278, 7.901, 0.546], [4.006, 9.169, 7.274], [0.658, 2.055, 7.144], [3.601, 2.602, 3.284], [9.574, 4.977, 8.964], [8.274, 9.448, 3.09], [7.81, 8.133, 9.971]]}}, "structure_relaxed_by_dft": {"cubic_cell_side_angstrom": 11.049, "positions_angstrom": {"In": [[3.735, 3.85, 8.148], [1.181, 0.616, 0.117], [9.645, 5.849, 1.473], [5.802, 2.824, 5.986], [0.751, 5.791, 6.759], [8.91, 3.62, 6.066], [0.242, 7.564, 4.202], [4.44, 10.181, 10.882], [7.139, 5.987, 3.983], [4.949, 7.625, 2.423], [6.912, 2.374, 8.874], [4.215, 6.567, 10.491], [10.902, 1.344, 3.623], [0.458, 9.86, 6.544], [5.439, 10.578, 4.278], [9.887, 2.506, 0.571], [9.654, 0.062, 8.934], [2.316, 10.044, 3.158], [1.638, 4.416, 10.841], [6.504, 6.173, 7.574], [4.529, 2.422, 0.296], [8.243, 0.492, 5.562], [3.762, 5.703, 5.467], [7.634, 0.075, 0.526], [7.437, 2.739, 3.139], [6.776, 5.098, 0.41], [8.616, 8.323, 6.274], [0.764, 4.518, 3.293]], "O": [[9.153, 9.162, 9.778], [9.188, 2.188, 4.614], [4.111, 9.155, 3.553], [2.158, 2.481, 7.892], [3.166, 0.795, 10.794], [5.217, 4.752, 6.855], [0.367, 4.974, 9.042], [1.579, 8.06, 2.344], [5.027, 6.248, 4.005], [9.26, 8.247, 4.14], [10.621, 7.533, 0.439], [1.668, 5.945, 4.724], [0.53, 0.92, 5.677], [7.66, 6.546, 5.914], [7.342, 8.133, 8.124], [2.135, 6.698, 10.434], [5.669, 0.663, 0.3], [3.602, 4.369, 10.144], [2.973, 3.18, 1.598], [10.808, 7.716, 6.405], [6.711, 10.4, 2.581], [8.042, 6.851, 0.326], [2.262, 8.906, 7.231], [4.46, 9.288, 8.97], [3.858, 8.373, 0.673], [7.835, 4.826, 2.233], [9.258, 4.381, 10.738], [6.602, 9.168, 10.747], [0.794, 5.453, 1.365], [7.813, 0.682, 9.539], [10.146, 0.51, 10.934], [5.052, 5.92, 1.203], [2.687, 5.464, 7.266], [9.189, 6.632, 9.153], [7.261, 9.696, 5.098], [10.148, 2.566, 8.13], [9.377, 10.236, 6.904], [0.42, 3.525, 6.04], [1.054, 9.421, 4.628], [4.728, 7.505, 6.715], [9.82, 5.167, 7.01], [0.525, 0.273, 8.134], [10.204, 5.89, 3.503], [10.542, 3.067, 2.452], [0.718, 2.628, 10.723], [1.062, 0.306, 2.237], [7.686, 2.064, 6.907], [6.113, 6.453, 9.635], [5.303, 2.818, 2.456], [6.411, 1.351, 4.599], [4.52, 10.433, 6.248], [8.151, 1.845, 1.465], [7.859, 4.343, 8.356], [5.057, 2.258, 7.894], [3.68, 0.793, 3.525], [7.208, 4.04, 4.834], [8.872, 9.481, 1.427], [1.416, 9.477, 10.871], [9.295, 10.844, 3.718], [6.193, 3.384, 10.537], [7.043, 7.815, 2.904], [4.1, 3.517, 4.787], [1.82, 2.792, 3.821]], "W": [[1.287, 7.87, 0.548], [4.022, 9.061, 7.264], [0.597, 2.098, 7.158], [3.595, 2.588, 3.264], [9.579, 4.948, 8.939], [8.239, 9.409, 3.077], [7.784, 8.076, 9.952]]}}, "run_times": ["melt and quench on the learned potential PET-MAD-S 1.6, 6 runs (98 atoms): 2,209 to 6,097 s each on 16 vCPUs (AMD EPYC, Intel Xeon).", "r²SCAN+rVV10 relaxation in VASP, 6 runs (98 atoms): 539 to 6,948 s each on 16 vCPUs (AMD EPYC, Intel Xeon).", "r²SCAN response to a field in VASP, 4 runs (98 atoms): 1,405 to 3,675 s each on 16 vCPUs (AMD EPYC, Intel Xeon).", "r²SCAN+rVV10 force constants in VASP, 4 runs (98 atoms): 762 to 1,254 s each on 16 vCPUs (AMD EPYC, Intel Xeon).", "r²SCAN+rVV10 elastic constants in VASP, 6 runs (98 atoms): 1,290 to 2,474 s each on 16 vCPUs (AMD EPYC, Intel Xeon).", "HSE06 levels in VASP, 4 runs (98 atoms): 230 to 367 s each on 16 vCPUs (AMD EPYC, Intel Xeon).", "r²SCAN optical spectrum in VASP, 4 runs (98 atoms): 1,349 to 2,017 s each on 16 vCPUs (AMD EPYC, Intel Xeon)."]}